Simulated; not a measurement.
{"formula": "PdSe2", "space_group": "C2/m", "property": "band gap", "method": {"name": "HSE06, without phonons or spin–orbit coupling", "program": "our DFT code", "known_error": "In our tests HSE06 closed several narrow gaps, of up to 0.3 eV, and an optical one of 0.75 eV. A zero can also be false where the real crystal has a lower symmetry."}, "notes": ["The calculation keeps the crystal's symmetry, so it could miss a gap that needs orbitals or charges to order, or atoms to pair."], "caution": "The crystal's structure or ground state is in some doubt; see the notes after the results.", "values": {"band_gap_eV": 0.0}, "measured": ["Measured on PdSe2 (Pbca): band gap 0.4 eV (thermal gap).", "Measured on PdSe2 (distorted pyrite-type orthorhombic, Pbca): band gap 0.4 eV."], "structure": {"cell": {"a": 19.896, "b": 3.784, "c": 4.93, "beta": 90.29}, "sites": [["Pd", "2a", 0, 0, 0], ["Pd", "4i", 0.3365, 0, 0.4675], ["Se", "4i", 0.1261, 0, 0.8349], ["Se", "4i", 0.2102, 0, 0.2493], ["Se", "4i", 0.4625, 0, 0.6876]], "relaxed_in": "r²SCAN", "starting_structure": "a calculated one from the Open Quantum Materials Database"}, "ground_state": {"method": "r²SCAN", "program": "our DFT code", "energy_above_hull_meV_per_atom": 44, "band_gap_eV": 0.0, "magnetic_order": "none"}, "repeats": [{"of": "relaxation and ground state", "report": ["VASP relaxed PdSe₂ again in r²SCAN, from our DFT code's structure but with its own starting spins, with VASP's own PAW files and energies of the elements. Our DFT code's values are in brackets.", "It has space group C2/m, with a = 19.652 Å (19.896 Å), b = 3.789 Å (3.784 Å), c = 4.962 Å (4.930 Å), β = 89.85° (90.29°), and no atom shifted by more than 0.037 Å within the cell.", "Formation energy: −0.283 eV per atom (−0.281).", "Volume: 20.53 Å³ per atom (20.62).", "Gap in HSE06: 0.00 eV (0.00).", "Gap in r²SCAN: 0.00 eV (0.00)."], "run_times": {"this_calculation": ["The learned potential PET-OMat, finite-difference Hessian to precondition DFT's relaxation, 3 runs (9 atoms): 9 to 10 s each on 4 vCPUs (AMD EPYC), summing to 29 s.", "Our DFT code, HSE06 single point with band energies (9 atoms, 15 k-points, bands at 3 k-points): 13 s on 16 vCPUs (AMD EPYC)."]}}], "notes_on_the_results": {"notes": ["The remaining notes are on the crystal's structure and ground state.", "The crystal lies 44 meV per atom above another structure of this formula, a measured one (COD 1539273) in space group Pbca."]}, "run_times": {"this_property": ["Our DFT code, HSE06 single point with band energies (9 atoms, 100 k-points, bands at 12 k-points): 43 s on 16 vCPUs (AMD EPYC).", "Our DFT code, HSE06 single point (9 atoms, 100 k-points): 29 s on 16 vCPUs (AMD EPYC).", "Together these used 19 vCPU-minutes."]}}